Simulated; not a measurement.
{"formula": "Cr2Pd6Au", "space_group": "Fmmm", "property": "relaxed structure and formation energy", "method": {"name": "r²SCAN", "program": "dft", "known_error": "On magnetic metals in our tests, it missed measured formation enthalpies by 0.08 eV per atom and volumes by 2% on average. Its competing phases and elements may have used any of our builds. Put on one zero, their energies agreed within 0.13 meV per atom in nine of ten, but about one magnetic run in fifty ended in another state."}, "notes": ["A learned potential took the relaxation's first steps, and DFT finished it. No distortion of lower symmetry was looked for, except any that an order of spins or orbitals brings, so the crystal may be unstable against one.", "The values with spin–orbit coupling rest on a further run, with no atom moved and the spins started along c. All the others leave it out.", "The hull is built from a list of measured and predicted phases of these elements, in the same method. Most of those were relaxed by a learned potential and then loosely by DFT, which in a few left the potential's cell as it was.", "In our tests the cohesive energies of 22 transition metals missed by 0.4 eV per atom on average, and a compound carries its elements' errors in proportion.", "The states at the Fermi level are averaged over about 0.1 eV.", "A label such as Pd1 counts that element's sites, in the structure's order.", "The formation energy is relative to antiferromagnetic bcc Cr, fcc Pd (ferromagnetic in r²SCAN, unlike the real metal; the moments lower that metal by about 10 meV per Pd atom) and fcc Au.", "Our list of phases has no other structure of this formula, so none was compared.", "r²SCAN puts the magnetic metals Cr, Fe and Co too low in energy beside many of their compounds, so one that has been made can seem unstable, most of all where that element is among its competing phases. In our tests, the formation energies of CoSb, Co₂P, Zr₂Co, HfCo₂, FeGe, FeSi and Cr₃Si lay about 0.1 to 0.2 eV per atom above measured ones, but those of Pt's alloys with Cr or Fe (CrPt₃, FePt, FePt₃ and Fe₃Pt) lay about as far below.", "r²SCAN can give a metal moments that are too large, or that the real one lacks, and can choose the wrong order."], "structure": {"cell": {"a": 3.971, "b": 11.453, "c": 11.895}, "sites": [["Cr", "8i", 0, 0, 0.3332], ["Pd", "8h", 0, 0.3333, 0], ["Pd", "16m", 0, 0.1624, 0.1694], ["Au", "4a", 0, 0, 0]], "relaxed_in": "r²SCAN", "before_relaxation": {"source": "a calculated one from the Alexandria database", "space_group": "Fmmm", "cell": {"a": 4.023, "b": 11.423, "c": 12.039}, "sites": [["Cr", "8i", 0, 0, 0.3382], ["Pd", "8h", 0, 0.3331, 0], ["Pd", "16m", 0, 0.1601, 0.1711], ["Au", "4a", 0, 0, 0]]}}, "values": {"formation_energy_eV_per_atom": -0.141, "energy_above_hull_meV_per_atom": 19, "cohesive_energy_eV_per_atom": 4.03, "band_gap_eV": 0.0, "states_at_fermi_level_per_eV_per_atom": 0.92, "unenhanced_sommerfeld_coefficient_mJ_per_K2_per_mol_of_atoms": 2.17, "density_g_per_cm3": 11.54, "volume_Å3_per_atom": 15.03, "magnetic_order": "antiferromagnetic", "kind_of_order_is_decided_in_this_method": true, "net_moment_μB_per_formula_unit": 0.0, "formation_energy_with_spin_orbit_eV_per_atom": -0.145, "band_gap_with_spin_orbit_eV": 0.0, "states_at_fermi_level_with_spin_orbit_per_eV_per_atom": 0.93, "dimensions_of_bonding": 3, "is_polar": false, "nearest_neighbours_Å": {"Cr–Pd": 2.69, "Pd–Au": 2.74, "Pd–Pd": 2.75}, "neighbours": {"Cr": "8 Pd (2 at 2.69, 4 at 2.72 and 2 at 2.75 Å), 2 Cr at 2.80 Å and 2 Au at 2.81 Å [cuboctahedron]", "Pd1": "8 Pd (2 at 2.75, 2 at 2.81 and 4 at 2.83 Å), 2 Cr at 2.75 Å and 2 Au at 2.75 Å [cuboctahedron]", "Pd2": "3 Cr (1 at 2.69 and 2 at 2.72 Å), 1 Au at 2.74 Å and 8 Pd at 2.76 to 2.83 Å [cuboctahedron]", "Au": "8 Pd (4 at 2.74 and 4 at 2.75 Å) and 4 Cr at 2.81 Å [cuboctahedron]"}, "shortest_distances_of_other_pairs_Å": {"Au–Au": 3.97}, "lowest_mixture_of_other_formulas": [{"formula": "CrPd3", "space_group": "Pm-3m", "share_of_atoms": 0.667, "formation_energy_eV_per_atom": -0.161, "structure_is_from": "the Materials Project"}, {"formula": "CrPd3Au2", "space_group": "Cmmm", "share_of_atoms": 0.333, "formation_energy_eV_per_atom": -0.161, "structure_is_by_analogy": true}], "energy_above_that_mixture_meV_per_atom": 19}, "run_times": {"relaxation_and_ground_state": ["The learned potential PET-OMat, first guess at the structure, which DFT may not use (9 atoms): 13 s on 4 vCPUs (AMD EPYC).", "r²SCAN single point, 5 runs (9 atoms, spin-polarised): from 14 s (81 k-points) to 29 s (375 k-points, light settings) on 4 vCPUs (AMD EPYC), summing to 1.9 min.", "r²SCAN single point, 10 runs (spin-polarised): from 14 s (18 atoms, 160 k-points, light settings) to 30 s (18 atoms, 180 k-points, light settings) on 16 vCPUs (AMD EPYC), summing to 3.2 min.", "r²SCAN relaxation, 3 runs (spin-polarised): from 23 s (9 atoms, 324 k-points, 5 steps) to 35 s (18 atoms, 324 k-points, 4 steps) on 16 vCPUs (AMD EPYC), summing to 83 s.", "r²SCAN single point with band energies (18 atoms, 324 k-points, bands at 139 k-points, spin-polarised): 60 s on 16 vCPUs (AMD EPYC).", "r²SCAN single point with density of states (18 atoms, 96 k-points, 768-point k-mesh for the density of states, spin-polarised): 36 s on 16 vCPUs (AMD EPYC).", "r²SCAN+SOC single point with density of states (18 atoms, 96 k-points, 768-point k-mesh for the density of states): 2.2 min on 16 vCPUs (AMD EPYC).", "Together these used 2.4 vCPU-hours."]}}